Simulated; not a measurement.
{"formula": "RbI", "space_group": "Fm-3m", "property": "the thermal expansion, the Grüneisen parameter, and the volume and bulk modulus when warm", "method": {"name": "quasi-harmonic phonons, starting from the crystal as relaxed in r²SCAN+rVV10", "program": "The DFT code; the learned potential PET-OMAD; the learned potential PET-MAD; the learned potential PET-OMat", "settings": {"functional": "r2SCAN", "axes": false}, "run_in": "r²SCAN+rVV10", "by_quantity": ["bulk modulus: r²SCAN+rVV10, Reuss's bound at 300 K", "Grüneisen parameter, linear thermal expansion: r²SCAN+rVV10, quasi-harmonic to first order, at 300 K", "heat capacity: r²SCAN+rVV10, quasi-harmonic to first order, at constant pressure, with the electrons' part, if any, at 300 K"], "in_general": "Phonons at a few wavevectors are calculated with the crystal pulled and pushed, after relaxing it in the chosen functional. Grüneisen's relation gives the expansion, at the volume of 0 K. Further anharmonicity and magnetic disorder are left out. For 50 simple crystals at 300 K, PBEsol and r²SCAN were typically 5–10% off measurement, and one time in ten a quarter off (Adachi, 2009; Corruccini and Gniewek, 1961; others). The DFT code gives the forces and stresses. Our own scripts take the compliance and the phonons by finite differences, and sum over the modes. Learned potentials, on structures that they relaxed, usually guide the choice of wavevectors and swelling.", "caveats": ["Learned potentials only chose its wavevectors and screened its stability.", "Here the full approximation takes each frequency as a straight line in the strain. In our test on seven cubic crystals, a fifth to a third of its rise over the first-order value came from that simplification.", "This first-order formula was chosen here over the full quasi-harmonic one because it matched measured expansions better, and this crystal may have been among those compared."]}, "caution": "Some of these results are doubtful; see the notes after them.", "structure": {"cell": {"a": 7.303}, "sites": [["Rb", "4a", 0, 0, 0], ["I", "4b", 0.5, 0.5, 0.5]], "relaxed_in": "r²SCAN+rVV10", "starting_structure": "a measured one from the Crystallography Open Database"}, "values": {"mean_linear_thermal_expansion_at_300_K_by_r²SCAN+rVV10_in_10⁻⁶/K": 32.5, "mean_linear_thermal_expansion_from_300_to_1000_K_by_r²SCAN+rVV10_in_10⁻⁶/K": null, "mean_Grüneisen_parameter_at_300_K_by_r²SCAN+rVV10": 1.43, "thermal_pressure_coefficient_at_300_K_by_r²SCAN+rVV10_in_MPa/K": 1.2, "Reuss_bulk_modulus_at_300_K_by_r²SCAN+rVV10_in_GPa": "11.0 (and 12.6 at 0 K without vibrations)", "heat_capacity_at_constant_pressure_at_300_K_by_r²SCAN+rVV10_in_J/(K·mol_of_atoms)": 25.8, "volume_at_300_K_with_vibrations_by_r²SCAN+rVV10_in_Å³_per_atom": "50.16 (and 48.69 without them)", "mean_linear_thermal_expansion_at_300_K_in_the_full_quasi-harmonic_approximation_by_r²SCAN+rVV10_in_10⁻⁶/K": null, "share_of_the_positive_part_of_the_expansion_at_300_K_that_modes_with_a_negative_Grüneisen_parameter_cancel_by_r²SCAN+rVV10_in_%": 7}, "notes_on_the_results": {"notes": ["Thermal expansion, quasi-harmonic to first order, in the DFT code with r²SCAN+rVV10. The phonons are frozen waves at 12 special wavevectors, in supercells of up to 12 atoms, with the crystal pulled and pushed by up to 0.8%. The wavevectors were chosen by the learned potentials PET-OMAD and PET-MAD, which give 49.8 and 33.3 × 10⁻⁶/K for the mean coefficient, on structures that the potentials relaxed and DFT didn't. In our tests such a set typically missed a denser one's mean coefficient by 1%, and one time in ten by 4%.", "At 300 K the mean linear coefficient is 32.5 × 10⁻⁶/K. The mean coefficient is 29.9 at 100 K, 32.1 at 200 K, 32.6 at 400 K and 32.7 at 500 K. By 700 K its mean length has changed by over 1.7%, beyond which this first-order theory isn't trusted. At face value, and if the crystal stays solid, it gives 32.8 at 700 K, 32.8 at 1000 K, 32.8 at 1300 K and an average of 32.7 from 300 to 1000 K, which isn't counted as a result. The modes and the stiffness are kept as at 0 K, so a real crystal's coefficient usually rises further when hot.", "At 300 K the coefficient is the mean Grüneisen parameter, 1.43, times the heat capacity, 0.84 J/(K cm³), over three times the bulk modulus, 12.3 GPa by Reuss's bound, all at the volume that zero-point motion gives at 0 K. The first two multiply to the thermal pressure coefficient, by which the pressure rises at fixed volume: 1.20 MPa/K. The full quasi-harmonic approximation, which lets the crystal soften as it swells, gives 42.3 × 10⁻⁶/K, which differs by over 15%, and so isn't counted as a result. In our test on alkali halides it was, in PBEsol, 30 to 60% above measurement, and in r²SCAN 10 to 25%, while the first-order value was within 10% in both. Here the full approximation takes each frequency as a straight line in the strain. In our test on seven cubic crystals, a fifth to a third of its rise over the first-order value came from that simplification.", "The lowest third of the modes, at 35 cm⁻¹ on average and with 65% of their kinetic energy on I, have a Grüneisen parameter of 0.38, and add 2.9 × 10⁻⁶/K to the mean coefficient. For the middle third (64 cm⁻¹, 55% on I) those are 1.87 and 14.1, and for the highest (85 cm⁻¹, 70% on Rb) 2.05 and 15.4. In our test, a finer set of wavevectors typically moved such a parameter by under 0.1, but by up to 0.4, and a frequency by up to 6%. Modes with a negative Grüneisen parameter cancel 7% of what the rest adds.", "Zero-point motion changes the static crystal's volume by +0.51%, and warming to 300 K by a further +2.50%, which makes 50.16 Å³ per atom. That takes the bulk modulus from the static crystal's 12.6 GPa to 11.0. The heat capacity at 300 K is 24.7 J/(K·mol of atoms) at constant volume, and 25.8 at constant pressure.", "The calculated modes' frequencies follow, in cm⁻¹ at the volume of 0 K, with each one's Grüneisen parameter under an even pressure in brackets. At q = (1/6, 1/6, 1/6), which stands for 3.7% of the zone: 2 × 23 (2.06), 28 (1.46), 2 × 79 (2.21), 103 (1.32). At L, which stands for 1.9% of the zone: 2 × 55 (2.10), 2 × 65 (2.15), 66 (1.45), 88 (1.34). At q = (1/3, 0, 0), which stands for 3.7% of the zone: 2 × 12 (−1.48), 43 (2.38), 2 × 82 (2.25), 95 (1.23). At q = (1/2, 1/6, 1/6), which stands for 11.1% of the zone: 27 (0.85), 31 (0.78), 59 (2.13), 73 (1.95), 80 (2.27), 91 (1.54). At q = (2/3, 1/3, 1/3), which stands for 14.8% of the zone: 44 (1.64), 52 (1.43), 53 (1.12), 73 (2.29), 75 (2.25), 86 (1.66). At q = (1/2, 1/2, 1/6), which stands for 11.1% of the zone: 35 (0.34), 55 (2.12), 62 (1.73), 65 (2.15), 78 (2.05), 87 (1.64). At q = (1/3, 1/3, 0), which stands for 7.4% of the zone: 19 (−1.24), 41 (2.35), 47 (1.88), 72 (2.12), 83 (2.29), 95 (1.29). At q = (5/6, 1/6, 1/6), which stands for 11.1% of the zone: 30 (0.20), 35 (0.23), 47 (−0.14), 81 (2.34), 82 (2.37), 85 (2.26). At X, which stands for 1.9% of the zone: 2 × 23 (−1.73), 42 (−0.91), 2 × 84 (2.35), 86 (2.47). At q = (2/3, 1/3, 0), which stands for 14.8% of the zone: 27 (−1.21), 46 (1.67), 56 (1.11), 75 (2.30), 82 (1.76), 84 (2.36). At q = (5/6, 1/2, 1/6), which stands for 11.1% of the zone: 39 (0.02), 40 (0.11), 59 (1.79), 71 (1.93), 82 (2.38), 84 (2.22). At q = (1, 1/3, 0), which stands for 7.4% of the zone: 30 (−1.24), 39 (−0.95), 48 (1.44), 77 (2.10), 84 (2.39), 85 (2.45). Here q is in the reciprocal axes of the conventional cell.", "In DFT the crystal is stable at the wavevectors that were calculated, near the volume that zero-point motion gives it, and hasn't been tested elsewhere. It is stable throughout the zone in the learned potentials PET-OMAD, PET-MAD and PET-OMat, on structures that the potentials relaxed and DFT didn't. Left out are defects, melting and other changes of phase, and any anharmonicity beyond the modes' shift with strain."], "on_the_method": {"caveats": ["The wavevectors were chosen by the learned potentials PET-OMAD and PET-MAD, which give 49.8 and 33.3 × 10⁻⁶/K for the mean coefficient, on structures that the potentials relaxed and DFT didn't. In our tests such a set typically missed a denser one's mean coefficient by 1%, and one time in ten by 4%.", "The full quasi-harmonic approximation, which lets the crystal soften as it swells and here, as a simplification, takes each frequency as a straight line in the strain, gives 42.3 × 10⁻⁶/K, which differs by over 15%, and so isn't counted as a result. In our test on alkali halides it was, in PBEsol, 30 to 60% above measurement, and in r²SCAN 10 to 25%, while the first-order value was within 10% in both.", "For the middle third (64 cm⁻¹, 55% on I) those are 1.87 and 14.1, and for the highest (85 cm⁻¹, 70% on Rb) 2.05 and 15.4. In our test, a finer set of wavevectors typically moved such a parameter by under 0.1, but by up to 0.4, and a frequency by up to 6%."]}}, "run_times": {"this_calculation": ["The learned potential PET-OMAD, relaxation, and quasi-harmonic phonons in supercells (2-atom unit cell): 15 s on 4 vCPUs (AMD EPYC).", "The learned potential PET-MAD, relaxation, and quasi-harmonic phonons in supercells (2-atom unit cell): 15 s on 4 vCPUs (AMD EPYC).", "The learned potential PET-OMat, relaxation, and quasi-harmonic phonons in supercells (2-atom unit cell): 14 s on 4 vCPUs (AMD EPYC).", "r²SCAN+rVV10 single point, 44 runs: from 5 s (2 atoms, 6×6×6 k-mesh) to 5.5 min (12 atoms, 24 k-points) on 4 vCPUs (Intel Xeon), summing to 2.2 h.", "Together these used 8.9 vCPU-hours."]}}